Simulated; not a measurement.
{"film": "amorphous In–Ga–Zn oxide (In:Ga:Zn = 2:1:1)", "defect": "one added H", "method": "Plane-wave PAW DFT in VASP 6.6.1, with the potentials In_d, Ga_d_GW, Zn, O and H, at 450 eV, in a periodic amorphous cell of about 72 metal atoms, made self-consistent at the one k-point (¼, ¼, ¼). Each run begins with a rough one in PBEsol, which in a charged cell gives a BRMIX warning, as it starts from neutral atoms. Every run is a single point at a structure that r²SCAN relaxed in our DFT code, in a cell that a learned potential had quenched. A defect's structure is a minimum from a search about one site. It needn't be the lowest there, nor its charge the stable one. The cell has one defect for about 100 O, and a uniform background cancels any charge. Its O are matched to the perfect film's by the least movement, which also names any vacant site, and a distance from the defect is from the nearest of that site and its H. r²SCAN and LAK are meta-GGAs, and HSE06 is a screened hybrid. A shift is a core electron's binding energy, as XPS sees it, less its element's mean in the perfect cell. An initial-state shift has no hole, and is that of the depth of r²SCAN's 1s level, for the metals too. A shift with the hole comes from the cost in total energy of taking an electron from one atom's O 1s, In 3d, Ga 2p or Zn 2p shell and out of the cell, while the valence electrons relax, without spin, and the atoms and the other core electrons are held. That cost less the 1s level's depth is set against its mean over eight O, or two atoms of that metal, drawn at random from the perfect cell, and the difference is added to the initial-state shift. A defect's cell is aligned with the perfect one on the levels of the half of the atoms that lie furthest from the defect. The atoms described are any hydroxyl's O, the nearest metal to any H on metal and, where electrons are trapped, the nearby metal or pair of metals whose spheres gain most s electrons in r²SCAN. Beside an H, those must also match the metals that hold the electrons in our DFT code. If that leaves no O or no metal, the most changed one is added, which is that within 4 Å whose 1s level the defect moves most, up or down. In, Ga and Zn count as bonded to O within 2.65, 2.35 and 2.5 Å, and to H within 2.45, 2.2 and 2.25, and H to O within 1.3.", "film's_making": "The film is modelled by 8 cubic, periodic and stoichiometric cells of 171 atoms, with no surface and no hydrogen of their own. A learned potential cooled each from a melt, at 10 K/ps from 1,900 to 700 K, at no pressure. r²SCAN relaxed the cells to zero pressure, though a cube keeps a shear stress of about 1 GPa, and aged them: it put a vacancy (neutral, and +2) or a proton at each O, or a hydride beside each metal atom, relaxed, undid that and relaxed again, and kept any form that was over 0.04 eV lower with no O–O or metal–metal bond. A wider search can still find lower ones. A sputtered or ALD film isn't made so, and its structure may differ.", "known_errors": "An initial-state shift can have the wrong sign beside a defect: in our first 450 or so defects, r²SCAN's hole added 0.4 to 1.0 eV at a hydroxyl, and took 0.3 to 1.0 eV from a metal with trapped electrons, 0.2 ± 0.1 from a hydride's metal and 0.1 ± 0.2 from an O beside a vacancy. Beside a charged defect that was alone, with no free carriers, the shifts would be roughly 0.2 eV higher for each positive charge and lower for each negative one, which can be 100% of them, and that isn't added. The few drawn atoms leave the zero of the shifts with a hole unsure by about 0.04 eV, or 8% of a shift of 0.5 eV. In five defects' cells, a cutoff of 600 eV or four k-points moved r²SCAN's shifts by at most 0.01 eV, or 2% of their mean size. Between gases, such shifts were within about 5% of those of PySCF with all electrons, though each metal had only two or three gases. No larger cell was tried, and no second code has repeated a film.", "lab_check": "Against hydroxyls' measured O 1s shifts in eight crystalline hydroxides and oxyhydroxides, r²SCAN's were 14% (0.16 eV) off on average, mostly too small, which passes our bar of 25%. LAK's and HSE06's were 12% off. In amorphous InGaZnO₄, ZnGa₂O₄ and ZnAl₂O₄, seven separations of O 1s from a metal's line, less the same in that metal's own oxide, were 92% (0.23 eV) off in r²SCAN, which misses that bar, though the sources themselves scatter by 0.1 to 0.3 eV. The shifts of metal–metal bonds in GaSe and InSe had the right sign and were 33% too small, but are too few for a test. No shift at a vacancy or a hydride was checked.", "series": "XPS shifts: added H atoms in amorphous In–Ga–Zn oxide (In:Ga:Zn = 2:1:1)", "cell": {"name": "cell 1, site 74", "atoms_with_no_defect": "In36 Ga18 Zn18 O99", "side_Å": 13.07, "film's_density_g/cm³": 6.1}, "charge": "+1", "hydrogen_is": "a hydroxyl", "atoms_within_4_Å_of_the_defect_or_described_below,_by_their_numbers_in_this_cell,_xyz_in_Å": "H 171: 0.00 0.00 0.00; O 117: -0.52 -0.03 -0.83; O 118: 0.23 0.38 2.02; O 73: -0.02 -2.31 0.96; In 12: -1.42 -2.01 -0.85; In 14: -1.30 2.12 -1.26; Ga 47: 0.23 -0.04 -2.82; In 11: 1.56 -1.28 2.06; Ga 53: 0.81 2.10 2.17; O 166: 2.94 -1.02 0.46; O 98: 0.60 1.95 -2.44; O 74: -2.59 1.95 0.46; O 157: 2.20 2.33 0.95; O 101: 2.10 -0.50 -2.56; O 167: -2.86 -1.69 1.00; Zn 69: -3.38 0.25 0.86; O 115: -0.54 -1.88 -2.97; O 159: -1.81 0.79 -2.98; O 75: -0.04 3.59 -0.39; Zn 61: 3.53 0.90 0.38; Zn 64: -1.00 0.26 3.58; Zn 68: 2.96 -1.82 -1.40; In 22: 1.90 3.13 -1.04; O 121: 1.77 -3.28 -1.13", "atoms": [{"line": "O 1s of atom 117", "is": "a hydroxyl's O", "neighbours_(and_how_many_O_each_metal_has)": "Ga at 2.12 Å (6 O), In at 2.18 Å (6 O), In at 2.33 Å (6 O); H at 0.978 Å", "from_the_defect_Å": 0.98, "in_the_perfect_film": "Ga at 1.88 Å (5 O), In at 2.07 Å (6 O), In at 2.20 Å (6 O)", "moved_from_there_Å": 0.21, "initial-state_shift_in_r²SCAN_eV": 1.4, "of_which_the_change_from_the_perfect_film_eV": 1.67, "shift_with_the_hole_eV": {"r²SCAN": 2.07, "LAK": 2.22, "HSE06": 2.1}}, {"line": "In 3d of atom 12", "is": "the most changed metal within 4 Å", "neighbours": "O at 2.08, 2.12, 2.18, 2.30, 2.31 and 2.36 Å; nearest metal Ga at 3.01 Å", "from_the_defect_Å": 2.6, "in_the_perfect_film": "O at 2.07, 2.12, 2.13, 2.30, 2.40 and 2.40 Å; nearest metal Ga at 3.04 Å", "moved_from_there_Å": 0.13, "initial-state_shift_in_r²SCAN_eV": 0.64, "of_which_the_change_from_the_perfect_film_eV": 0.45, "shift_with_the_hole_eV": {"r²SCAN": 0.61, "LAK": 0.67, "HSE06": 0.63}}], "other_atoms_within_4_Å": {"columns": "the atom (and its neighbours), its distance from the defect in Å, its initial-state shift in r²SCAN, and the change in that from the perfect film, in eV", "rows": ["O 118 (InGaZn) 2.07 0.26 0.33", "O 73 (In3Ga) 2.50 0.33 0.24", "In 14 (6 O) 2.79 0.24 0.33", "Ga 47 (6 O, was 5 O) 2.83 0.48 0.34", "In 11 (5 O) 2.89 0.39 0.14", "Ga 53 (4 O) 3.13 0.23 0.12", "O 166 (InZn3) 3.14 0.24 0.04", "O 98 (In2Ga2) 3.18 0.57 0.27", "O 74 (In2Zn2) 3.28 0.22 0.11", "O 157 (InGaZn2) 3.34 0.54 0.07", "O 101 (In2GaZn) 3.35 -0.08 0.04", "O 167 (In3Zn) 3.47 1.16 0.13", "Zn 69 (4 O) 3.50 0.54 0.07", "O 115 (In2Ga2) 3.56 0.59 0.27", "O 159 (In2GaZn, was In2Zn) 3.57 0.04 0.51", "O 75 (In2Ga) 3.61 -0.06 0.18", "Zn 61 (4 O) 3.67 0.27 0.03", "Zn 64 (4 O) 3.73 -0.09 0.17", "Zn 68 (4 O) 3.75 -0.41 0.05", "In 22 (5 O) 3.80 0.14 0.14", "O 121 (InGaZn) 3.90 -0.48 0.05"]}, "initial-state_shifts_in_r²SCAN_of_the_cell's_98_O_other_than_a_hydroxyl's": {"mean_change_from_the_perfect_film_of_the_12_within_4_Å_eV": 0.19, "greatest_eV": {"here": 1.16, "at_the_same_sites_in_the_perfect_film": 1.03}, "number_over_+0.8_eV": {"here": 1, "at_the_same_sites_in_the_perfect_film": 1}}, "rough_addition_to_the_shifts_beside_the_defect_if_it_were_alone,_with_no_background_or_free_carriers,_as_a_point_charge_in_the_film's_calculated_static_permittivity_eV": 0.19, "mean_seconds_for_one_hole_on_16_vCPUs,_with_the_last_two_starting_from_r²SCAN's_orbitals": {"the start in PBEsol": 313, "r²SCAN": 520, "LAK": 1126, "HSE06": 4074}, "run_times": ["r²SCAN ground state, with core levels and field gradients, in VASP, 2 runs (171 to 172 atoms): 657 to 667 s each on 16 vCPUs (AMD EPYC).", "single points with a core hole in r²SCAN, then LAK, then HSE06, in VASP, 2 runs (172 atoms): 5,182 to 6,887 s each on 16 vCPUs (AMD EPYC).", "LAK ground state, with core levels and field gradients, in VASP (172 atoms): 2,083 s on 16 vCPUs (Intel Xeon).", "HSE06 ground state, with core levels and field gradients, in VASP (172 atoms): 3,812 s on 16 vCPUs (Intel Xeon)."]}